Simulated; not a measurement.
{"formula": "Ca3MgIn12", "space_group": "P4/mmm", "property": "electric field gradients and quadrupole couplings", "method": {"name": "r²SCAN", "program": "dft", "known_error": "In our tests on 74 crystals, 83 quadrupole couplings of various elements lay typically 10% from the measured ones, and within 25% four times in five, though small ones can be far off."}, "notes": ["The gradients are for atoms at rest. Vzz is the tensor's principal value of largest size. A coupling is the size of eQVzz/h, for the isotope's tabulated quadrupole moment Q (Stone, IAEA, INDC(NDS)-0833, 2021). A site's number counts its element's sites in the structure's order.", "Spin–orbit coupling is left out, which can move the gradients at and beside In. In our tests it moved some heavy elements' by next to nothing, and Bi's in Bi₂Se₃ by over half."], "caution": "Some of these results are doubtful; see the notes after them.", "structure": {"cell": {"a": 4.663, "c": 18.652}, "sites": [["Ca", "1a", 0, 0, 0], ["Ca", "2g", 0, 0, 0.2548], ["Mg", "1b", 0, 0, 0.5], ["In", "1c", 0.5, 0.5, 0], ["In", "1d", 0.5, 0.5, 0.5], ["In", "2h", 0.5, 0.5, 0.2482], ["In", "4i", 0, 0.5, 0.1268], ["In", "4i", 0, 0.5, 0.382]], "relaxed_in": "r²SCAN", "starting_structure": "a calculated one from the Alexandria database"}, "values": {"sites": {"Ca1": {"Vzz_1e21_V_per_m2": -0.09, "asymmetry": 0.0, "isotope": "43Ca", "quadrupole_coupling_size_MHz": 0.087, "highest_NQR_line_MHz": 0.019}, "Ca2": {"Vzz_1e21_V_per_m2": 0.22, "asymmetry": 0.0, "isotope": "43Ca", "quadrupole_coupling_size_MHz": 0.216, "highest_NQR_line_MHz": 0.046}, "Mg": {"Vzz_1e21_V_per_m2": -0.01}, "In1": {"Vzz_1e21_V_per_m2": 7.32, "asymmetry": 0.0, "Vzz_axis": "along c", "isotope": "115In", "quadrupole_coupling_size_MHz": 137, "highest_NQR_line_MHz": 22.8}, "In2": {"Vzz_1e21_V_per_m2": 0.38, "asymmetry": 0.0, "Vzz_axis": "along c", "isotope": "115In", "quadrupole_coupling_size_MHz": 7.03, "highest_NQR_line_MHz": 1.17}, "In3": {"Vzz_1e21_V_per_m2": 6.69, "asymmetry": 0.0, "Vzz_axis": "along c", "isotope": "115In", "quadrupole_coupling_size_MHz": 125, "highest_NQR_line_MHz": 20.8}, "In4": {"Vzz_1e21_V_per_m2": 6.45, "asymmetry": 0.43, "Vzz_axis": "at right angles to c", "isotope": "115In", "quadrupole_coupling_size_MHz": 120, "highest_NQR_line_MHz": 19.8}, "In5": {"Vzz_1e21_V_per_m2": 4.58, "asymmetry": 0.3, "Vzz_axis": "at right angles to c", "isotope": "115In", "quadrupole_coupling_size_MHz": 85.5, "highest_NQR_line_MHz": 14.1}}}, "ground_state": {"method": "r²SCAN", "program": "dft", "energy_above_hull_meV_per_atom": 27, "magnetic_order": "none"}, "notes_on_the_results": {"notes": ["By Löwdin's projections, In1's p orbital along the axis of Vzz holds 0.55 electrons, and the two across it 0.71 each on average; In3's p orbital along the axis of Vzz holds 0.57 electrons, and the two across it 0.71 each on average; In4's p orbital along the axis of Vzz holds 0.58 electrons, and the two across it 0.72 each on average. These counts move charge from anions to cations, so they compare only between sites with like neighbours, and to about 0.03 electron. In our tests an imbalance of under 0.2 electron followed the gradient poorly.", "At Ca1, Ca2 and Mg, a coarser mesh of k-points may change the gradient by up to a quarter, or by 0.04 × 10²¹ V/m² where it is small.", "At Mg the asymmetry comes out as 0.00, and 25Mg's coupling and highest NQR line as 0.069 and 0.021 MHz. Only Vzz is given as a value, and it shows only that the gradient is near zero, since in a metal so small a one may be mostly the k-mesh's noise."]}, "run_times": {"this_property": ["r²SCAN single point with electric field gradients, 2 runs (16 atoms): 12 s (256 k-points) and 15 s (484 k-points) on 16 vCPUs (AMD EPYC).", "r²SCAN single point (16 atoms, 588 k-points): 27 s on 16 vCPUs (AMD EPYC).", "Together these used 14 vCPU-minutes."]}}